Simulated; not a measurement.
{"formula": "Ba2P2Se6", "space_group": "P2_1/c", "property": "point defect", "of": {"defect": "Br on Se's site", "site": ["Se", "4e", 0.3257, 0.5175, 0.2571]}, "method": {"name": "HSE06 supercell at one k-point, with the atoms held where r²SCAN+rVV10 left them after a search in PBEsol, and corrected for its size", "program": "VASP 6.6.1, with our DFT code for the band gap and the permittivities, and pydefect 0.10.1 for the correction", "known_error": "Twenty donors' levels were 0.13 eV from measured ones on average, but the eight deeper than 0.1 eV were 0.3 off and the worst 1.2; it binds localised holes less deeply than our study in r²SCAN, by up to 2 eV in the widest gaps."}, "notes": ["Only the nearest neighbours are listed, so longer bonds may be left out.", "The remaining notes are on the crystal's structure and ground state.", "The gap in r²SCAN+rVV10 is typically 20 to 30% too narrow, by our tests."], "caution": "Some of these results are doubtful; see the notes after them.", "values": {"host_band_gap_eV": 3.13, "stable_charges": [1, -1], "further_charges_may_be_stable": true, "transition_levels": [{"charges": "+1/-1", "above_valence_band_eV": 1.53, "below_conduction_band_eV": 1.6}]}, "structure": {"cell": {"a": 7.045, "b": 7.857, "c": 12.437, "beta": 123.68}, "sites": [["Ba", "4e", 0.2099, 0.0921, 0.2499], ["P", "4e", 0.1049, 0.6117, 0.0598], ["Se", "4e", 0.1455, 0.2022, 0.9633], ["Se", "4e", 0.2839, 0.7063, 0.9734], ["Se", "4e", 0.3257, 0.5175, 0.2571]], "relaxed_in": "r²SCAN+rVV10", "starting_structure": "a measured one from the Crystallography Open Database"}, "ground_state": {"method": "r²SCAN+rVV10", "program": "our DFT code", "energy_above_hull_meV_per_atom": 0, "magnetic_order": "none"}, "notes_on_the_results": {"notes": ["Charges from +1 to −1 were calculated, in a supercell of 60 atoms whose images lie 10.6 Å apart. There, at one mean-value k-point, away from Γ, VASP relaxed twelve defect structures with PBEsol, and then, with r²SCAN+rVV10, the best at each charge that the defect held. A relaxation stops, often at its first step in the second functional, once it is predicted to gain under 4 meV more in the first or 8 meV in the second, and that gain is counted. One that runs out of steps may have up to 50 meV left. The size correction (after Kumagai and Oba) uses a static permittivity of 8.8 to 10.3 by axis. Of three sites it is on the one that is lowest at a charge of +1, by 0.00 and 0.04 eV in PBEsol. Its other charges were started only there, and on another site its levels may differ.", "VASP then ran HSE06 on four of the defect's structures and on the perfect cell, with the atoms held. Those are the states that were stable in r²SCAN or might become so, and the hybrid hasn't tested any other charge. The valence-band top is the perfect cell's highest level, moved by r²SCAN's step from its k-point to the true top, and the gap of 3.1 eV is HSE06's by our DFT code.", "As the Fermi level rises through the gap, the defect's charge goes from +1 to −1. (+1/−1) lies 1.53 eV above the valence-band top and 1.60 eV below the conduction-band bottom. It takes more than one electron at once, but there the charge 0 lies 0.05 eV higher, so near that a negative U isn't shown.", "Counting from the valence-band top, the study from r²SCAN+rVV10's energies, in the same gap, has (+1/0) at 1.41 eV; (0/−1) at 1.59 eV. That study's energy at a charge of 0 isn't plain r²SCAN's, whose self-interaction tends to spread a carrier. The trapped hole's energy is taken from its orbital, as calculated in the same structure without that carrier.", "At a charge of +1, it has 1 P at 2.34 Å, where Se had 1 P at 2.18 Å. At a charge of −1, it has 1 P at 3.13 Å, 3 Ba at 3.20 to 3.46 Å and 4 Se at 3.23 to 3.45 Å, where Se had 1 P at 2.18 Å and 1 Ba at 3.37 Å, and lies 0.8 Å off the site.", "With self-interaction taken out, the study in r²SCAN traps a hole 1.59 eV from the valence-band top, at a charge of 0. Methods can differ by half an eV or more on such a carrier, even on one structure.", "HSE06 often makes so wide a gap too narrow, by a few tenths of an eV or, in the widest, by over 2 eV, so levels may lie further from one edge or both than is given, and one just inside the true gap may be missed.", "The remaining notes are on the crystal's structure and ground state.", "Learned potentials relaxed some other structures of this formula and put them higher, and DFT didn't calculate them, so one may still be lower."]}, "run_times": {"this_property": ["Our DFT code, r²SCAN single point, 2 runs (20 atoms): 11 s (24 k-points) and 58 s (72 k-points) on 4 vCPUs (Intel Xeon).", "Our DFT code, r²SCAN single point with band energies, 2 runs (20 atoms, 24 k-points): 19 s (bands at 65 k-points) and 27 s (bands at 55 k-points) on 16 vCPUs (AMD EPYC).", "Our DFT code, r²SCAN single point with band energies, 2 runs (20 atoms): 26 s (24 k-points, bands at 15 k-points) and 27 s (36 k-points, bands at 4 k-points) on 4 vCPUs.", "Our DFT code, HSE06 single point with band energies (20 atoms, 24 k-points, bands at 3 k-points): 3.5 min on 32 vCPUs (AMD EPYC).", "Our DFT code, r²SCAN DFPT Γ-point phonons, permittivity and Born charges with their ground state (20 atoms, 36 k-points, further k-points of its own for the field's response): 2.4 min on 16 vCPUs (AMD EPYC).", "pydefect, finite-size charge corrections, 40 runs: 2 to 3 s each on 4 vCPUs (AMD EPYC), summing to 95 s.", "Its runs, timed or not, include those on the perfect crystal, and the semilocal search for the defect's structures."]}}